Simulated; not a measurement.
{"formula": "RuB", "space_group": "Immm", "property": "electric field gradients and quadrupole couplings", "method": {"name": "r²SCAN", "program": "dft", "known_error": "In our tests on 74 crystals, 83 quadrupole couplings of various elements lay typically 10% from the measured ones, and within 25% four times in five, though small ones can be far off."}, "notes": ["The gradients are for atoms at rest. Vzz is the tensor's principal value of largest size. A coupling is the size of eQVzz/h, for the isotope's tabulated quadrupole moment Q (Stone, IAEA, INDC(NDS)-0833, 2021)."], "caution": "Some of these results are doubtful; see the notes after them.", "values": {"sites": {"Ru": {"Vzz_1e21_V_per_m2": 6.59, "asymmetry": 0.37, "isotope": "101Ru", "quadrupole_coupling_size_MHz": 73.3, "highest_NQR_line_MHz": 21.4}, "B": {"Vzz_1e21_V_per_m2": 0.45, "asymmetry": 0.18, "Vzz_axis": "along a", "isotope": "11B", "quadrupole_coupling_size_MHz": 0.441, "highest_NQR_line_MHz": 0.222}}}, "structure": {"cell": {"a": 2.915, "b": 4.934, "c": 5.702}, "sites": [["Ru", "4i", 0, 0, 0.2527], ["B", "4g", 0, 0.3168, 0]], "relaxed_in": "r²SCAN", "starting_structure": "a calculated one from the Alexandria database"}, "ground_state": {"method": "r²SCAN", "program": "dft", "energy_above_hull_meV_per_atom": 0, "magnetic_order": "none"}, "notes_on_the_results": {"notes": ["By Löwdin's projections, B's p orbital along the axis of Vzz holds 0.78 electrons, and the two across it 0.85 each on average. These counts move charge from anions to cations, so they compare only between sites with like neighbours, and to about 0.03 electron. In our tests an imbalance of under 0.2 electron followed the gradient poorly.", "At Ru, a coarser mesh of k-points may change the gradient by up to a quarter, or by 0.04 × 10²¹ V/m² where it is small."]}, "run_times": {"this_property": ["r²SCAN single point with electric field gradients, 2 runs (4 atoms): 7 s (9,720 k-points) and 21 s (32,928 k-points) on 16 vCPUs (AMD EPYC).", "r²SCAN single point (4 atoms, 5,625 k-points): 19 s on 4 vCPUs (AMD EPYC).", "Together these used 8.7 vCPU-minutes."]}}